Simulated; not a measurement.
{"formula": "Cu6FeSnS8", "space_group": "F-43m", "property": "magnetocrystalline anisotropy and orbital moments", "method": {"name": "r²SCAN with spin–orbit coupling, by second variation with a local stand-in for r²SCAN's exchange–correlation kernel in the spins' response", "program": "dft", "known_error": "We haven't tested its orbital moments against measurements."}, "notes": ["Orbital moments are means over a site's atoms, within atomic spheres, in second variation, and positive where parallel to the atom's spin.", "The finest k-mesh has 125 points, with 164 empty bands and a smearing of 0.1 eV.", "An element's sites are numbered as they come in the structure.", "The remaining notes are on the crystal's structure and ground state.", "Without a U, r²SCAN can turn an insulating sulfide or selenide with moments into a metal, as r²SCAN did GaV₄S₈ in our tests, though most such metals had no gap in HSE06 either.", "r²SCAN can give a metal moments that are too large, or that the real one lacks, and can choose the wrong order."], "structure": {"cell": {"a": 10.567}, "sites": [["Cu", "24f", 0.2439, 0, 0], ["Fe", "4c", 0.25, 0.25, 0.25], ["Sn", "4d", 0.75, 0.75, 0.75], ["S", "16e", 0.1263, 0.1263, 0.1263], ["S", "16e", 0.6182, 0.6182, 0.6182]], "relaxed_in": "r²SCAN", "starting_structure": "a calculated one, made by putting other elements into a structure from the Materials Project or the Crystallography Open Database and relaxing it with the learned potential PET-OMat"}, "values": {"anisotropy_constant_MJ_per_m3": null, "spin_magnetisation_T": 0.1, "orbital_moments_μB": {"spins along a": {"Cu": 0.017, "Fe": 0.032}}}, "ground_state": {"method": "r²SCAN", "program": "dft", "energy_above_hull_meV_per_atom": 12, "magnetic_order": "ferromagnetic"}, "notes_on_the_results": {"notes": ["Spin–orbit coupling is added to the collinear state by second variation. In r²SCAN the spin moments within atomic spheres are Cu −0.13, Fe 3.34, S2 −0.06 μB.", "The crystal and its order are cubic, so to second order in the coupling no direction is favoured. The fourth-order constant that is left isn't calculated. In a metal it is usually some hundredths of a MJ/m³, but can be much more where an atom has a large orbital moment."]}, "run_times": {"this_property": ["r²SCAN single point with force-theorem magnetic anisotropy (16 atoms, 5×5×5 k-mesh, spin-polarised): 2.5 min on 4 vCPUs (AMD EPYC)."]}}